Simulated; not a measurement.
{"formula": "NaAgReCl6", "space_group": "P-31c", "property": "orbital make-up of the electronic states", "method": {"name": "r²SCAN+rVV10, with Löwdin's projections of the states", "program": "our DFT code", "known_error": "In our tests on 61 crystals, our DFT code and VASP agreed within 0.05 eV on a centre and 1 point on a share nine times in ten, but another choice of orbitals often changes a share by 10 to 60% of itself, and typically moves a centre by 0.1 eV, or by 0.3 for an early metal's d and 0.7 for a metal's p."}, "notes": ["Our DFT code projects the states on free atoms' orbitals, made orthogonal by Löwdin's method, and our own script averages over energy, so counts and shares are approximate.", "A shell's centre is the mean energy of the middle 80% of its filled states, over all its element's atoms, and its marks are the means around their 10% and 90% points. Its count includes its share of the bonds, so a formally empty shell has one too.", "Energies are from the valence-band top, and states are counted down to −12 eV, or −17 for Cl 3p. A shell may have gaps between its marks, so its centre is a mean and needn't be a level. Weight in a distant band can pull a mark far out, and the centre too.", "The shares of the highest filled and the lowest empty state are means over any states that are degenerate with them. Those within 0.3 eV can differ, since a flatter band nearby can outweigh that state.", "The rest of the states lies in shells that aren't named, such as most elements' outer s, or in no orbital, as between the atoms. Most metals' empty p shells aren't projected on, so their neighbours' counts and shares take in part of that weight.", "These states are calculated without spin–orbit coupling, which would split Re 5d.", "The remaining notes are on the crystal's structure and ground state.", "Without a U, the gap in r²SCAN+rVV10 of a compound with moments on an open d shell can be several times too narrow.", "With spin–orbit coupling a gap in r²SCAN+rVV10 is usually too narrow, so it needn't be nearer the real one than the gap without.", "The magnetic orders were compared without spin–orbit coupling, which is strong on Re, and can change which is lowest.", "r²SCAN+rVV10 can choose the wrong magnetic order, or give one to a crystal that really has none."], "caution": "The crystal's structure or ground state is in some doubt; see the notes after the results.", "structure": {"cell": {"a": 6.547, "c": 11.329}, "sites": [["Na", "2c", "1/3", "2/3", 0.25], ["Ag", "2b", 0, 0, 0], ["Re", "2d", "2/3", "1/3", 0.25], ["Cl", "12i", 0.0398, 0.3716, 0.6284]], "relaxed_in": "r²SCAN+rVV10", "starting_structure": "a calculated one from the Alexandria database"}, "values": {"filled_shells": {"Ag 4d": {"electrons_per_atom": 9.9, "centre_eV": -2.11, "lower_mark_eV": -3.7, "upper_mark_eV": -0.9}, "Re 5d": {"electrons_per_atom": 5.0, "centre_eV": -3.12, "lower_mark_eV": -5.2, "upper_mark_eV": -0.2}, "Cl 3p": {"electrons_per_atom": 5.4, "centre_eV": -3.08, "lower_mark_eV": -5.1, "upper_mark_eV": -1.2}}, "shares_within_0.3_eV_of_the_valence_band_top_percent": {"Re 5d": 46, "Cl 3p": 43, "Ag 4d": 8, "the rest": 3}, "shares_within_0.3_eV_of_the_conduction_band_bottom_percent": {"Re 5d": 74, "Cl 3p": 19, "Ag 4d": 1, "the rest": 6}, "shares_of_the_highest_filled_state_percent": {"Cl 3p": 43, "Re 5d": 38, "Ag 4d": 17, "the rest": 2}, "shares_of_the_lowest_empty_state_percent": {"Re 5d": 74, "Cl 3p": 16, "Ag 4d": 1, "the rest": 9}}, "ground_state": {"method": "r²SCAN+rVV10", "program": "our DFT code", "energy_above_hull_meV_per_atom": 22, "magnetic_order": "antiferromagnetic"}, "notes_on_the_results": {"notes": ["The remaining notes are on the crystal's structure and ground state.", "The ground state's band edges weren't searched for again with spin–orbit coupling, so its gap with that may be too wide."]}, "run_times": {"this_property": ["Our DFT code, r²SCAN+rVV10 single point with density of states (36 atoms, 36 k-points, 225-point k-mesh for the density of states, spin-polarised): 3.8 min on 16 vCPUs (Intel Xeon)."]}}